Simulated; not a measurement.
{"formula": "CoRhPt", "space_group": "I4mm", "property": "plasma frequency and Fermi velocity", "method": {"name": "r²SCAN", "program": "The DFT code and BoltzTraP2 26.3.1", "known_error": "In our tests on 28 metals, its plasma frequencies missed the measured ones by 13% in the median and were mostly too high, most of all in the magnets Fe and FeSn, at 1.7 and 2.6 times the measured."}, "notes": ["BoltzTraP2 interpolated the bands from 456 irreducible k-points. The sums over the Fermi surface are at 300 K, without spin–orbit coupling. The plasma frequency is Drude's, unscreened. All electrons are taken to have one mean free path λ, which isn't calculated. Correlations that make electrons heavier are left out.", "These are the figures of the magnetic order that is given, and can change much with that order.", "The remaining notes are on the crystal's structure and ground state.", "r²SCAN puts the magnetic metals Cr, Fe and Co too low in energy beside many of their compounds, so one that has been made can seem unstable, most of all where that element is among its competing phases.", "The magnetic orders were compared without spin–orbit coupling, which is strong on Rh, and can change which is lowest.", "r²SCAN can give a metal moments that are too large, or that the real one lacks, and can choose the wrong order."], "values": {"plasma_frequency_eV": 6.92, "rms_fermi_velocity_1e5_m_per_s": 6.33, "resistivity_times_mean_free_path_1e-16_ohm_m2": 7.3, "lowest_plasma_frequency_eV": 5.84, "highest_plasma_frequency_eV": 7.39, "resistivity_times_mean_free_path_along_best_axis_1e-16_ohm_m2": 6.04, "resistivity_times_mean_free_path_along_worst_axis_1e-16_ohm_m2": 12.6, "spin_polarisation_of_current_percent": 27}, "structure": {"cell": {"a": 2.705, "c": 11.132}, "sites": [["Co", "2a", 0, 0, 0], ["Rh", "2a", 0, 0, 0.3479], ["Pt", "2a", 0, 0, 0.6635]], "relaxed_in": "r²SCAN", "starting_structure": "a calculated one from the Alexandria database"}, "ground_state": {"method": "r²SCAN", "program": "dft", "energy_above_hull_meV_per_atom": 21, "magnetic_order": "ferromagnetic"}, "notes_on_the_results": {"notes": ["The plasma frequency is 7.39 eV in the ab plane and 5.84 along c, with a root mean square of 6.92.", "The resistivity times λ is 6.04 × 10⁻¹⁶ Ω m² in the ab plane and 12.6 along c, with a harmonic mean of 7.30.", "The mean plasma frequency is 5.50 eV for the majority spin and 4.19 eV for the minority spin, which add in squares. In these sums the two spins have 0.19 and 0.43 states per eV and atom, with root-mean-square velocities of 9.04 and 4.62 × 10⁵ m/s. With one relaxation time, the current's spin polarisation is 27%, in favour of the majority spin."]}, "run_times": {"this_property": ["r²SCAN single point with band energies, 2 runs (3 atoms, 5,400 k-points, spin-polarised): 53 s (bands at 161 k-points) and 55 s (bands at 320 k-points) on 4 vCPUs (AMD EPYC).", "r²SCAN single point with band energies (3 atoms, 5,400 k-points, bands at 456 k-points, spin-polarised): 22 s on 16 vCPUs (AMD EPYC).", "BoltzTraP2, band interpolation and Boltzmann transport, 2 runs (3 atoms, 13 bands): 31 s (161 irreducible k-points) and 32 s (456 irreducible k-points) on 4 vCPUs (AMD EPYC).", "Together these used 17 vCPU-minutes."]}}